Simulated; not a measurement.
{"formula": "BaGa4O7", "space_group": "Pmn2_1", "property": "refractive index and optical absorption", "method": {"name": "r²SCAN by independent particles, moved to HSE06's gap, without excitons, local fields, phonons or spin–orbit coupling", "program": "dft", "known_error": "In our tests on 54 crystals with direct gaps over 1.2 eV, it missed the refractive index measured below the gap by 3% on average, while Abbe numbers were about a quarter too high, and absorption near the edge was often only half the measured."}, "notes": ["The remaining notes are on the crystal's structure and ground state.", "The gap in r²SCAN is typically 20 to 30% too narrow, by our tests."], "structure": {"cell": {"a": 13.109, "b": 5.237, "c": 4.985}, "sites": [["Ba", "2a", 0, 0.1772, 0], ["Ga", "4b", 0.1172, 0.6782, 0.4955], ["Ga", "4b", 0.249, 0.1871, 0.4841], ["O", "2a", 0, 0.8244, 0.3799], ["O", "4b", 0.1265, 0.7232, 0.8597], ["O", "4b", 0.1282, 0.3399, 0.4109], ["O", "4b", 0.2319, 0.8505, 0.3551]], "relaxed_in": "r²SCAN", "starting_structure": "a calculated one from the Alexandria database"}, "values": {"refractive_index_at_long_wavelengths": 1.76, "electronic_permittivity": 3.11, "refractive_index_at_589_nm": 1.79, "refractive_index_at_589_nm_by_polarisation": {"along a": 1.8, "along b": 1.78, "along c": 1.79}, "birefringence_at_long_wavelengths": 0.024, "birefringence_at_589_nm": 0.025, "abbe_number": 40, "onset_of_direct_absorption_at_1_per_μm_eV": 4.65, "onset_above_band_gap_eV": 0.07, "onset_of_direct_absorption_at_10_per_μm_eV": 5.35, "direct_absorption_at_589_nm_per_μm": 0, "efficiency_of_an_ideal_solar_cell_0.5_μm_thick_by_direct_absorption_percent": 0.0}, "ground_state": {"method": "r²SCAN", "program": "dft", "energy_above_hull_meV_per_atom": 37, "magnetic_order": "none"}, "notes_on_the_results": {"notes": ["Every transition is moved up by 1.09 eV, which makes the least direct gap 4.58 eV, as in HSE06. That is also its band gap.", "The transition across r²SCAN's least direct gap, at Γ, is allowed: its Kane energy 2|p|²/m is 1.79 eV, as a mean over polarisations (0.00 along a, 0.92 along b and 4.4 along c). That is summed over the 2 transitions within about 0.03 eV of the lowest.", "Some polarisation reaches 1 per μm at 4.59 eV, and at 4.92 eV all of them do, a spread of 0.32 eV. By axis, it is first reached at 4.92 eV along a, 4.78 eV along b and 4.59 eV along c.", "Up to 12 eV, the mean ε₂, smoothed, has peaks of 2.7 at 8.8 eV and 2.7 at 10.2 eV.", "The onsets share the error of HSE06's gap. In our tests on crystals other than halides to which it gave 4 to 6 eV, HSE06 missed 14 measured band gaps by 0.4 eV on average, nearly always too narrow, and 28 edges of absorption by as much, either way.", "The remaining notes are on the crystal's structure and ground state.", "The crystal lies 37 meV per atom above another structure of this formula, one built by analogy with a form of BaFe₄O₇, in space group P6_3/m."]}, "run_times": {"this_property": ["HSE06 single point with band energies (24 atoms, 18 k-points, bands at 6 k-points): 28 s on 16 vCPUs (AMD EPYC).", "r²SCAN single point with independent-particle optics, 2 runs (24 atoms, 60 k-points): 85 s (1 k-point for the optics, 49 empty bands) and 14 min (83 empty bands) on 4 vCPUs.", "Together these used 69 vCPU-minutes."]}}